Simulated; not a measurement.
{"formula": "Zr5C4O", "space_group": "Immm", "property": "Bader charges", "method": {"name": "r²SCAN, with Bader's analysis of the density", "program": "our DFT code", "known_error": "In our tests on over 100 crystals, our DFT code's and VASP's mean charges of an element differed by 0.01 e in the median, and by about 0.3 e at most, in perchlorates, where our DFT code's match a calculation with all the electrons."}, "notes": ["Sites are numbered by element in the order of the structure's list, and are given only where an element's atoms differ by 0.05 e or more.", "A Bader charge is not an oxidation state: in a salt it's usually smaller, and in an alloy it also counts how the atoms share the space.", "Our own script averages the atoms' charges, and gives any maximum of the density on a bond between two like atoms of a non-metal or metalloid to those atoms.", "Electrons between the atoms, as in an electride, count as an atom's unless the density has a maximum there."], "structure": {"cell": {"a": 3.322, "b": 4.671, "c": 16.646}, "sites": [["Zr", "2a", 0, 0, 0], ["Zr", "4i", 0, 0, 0.2], ["Zr", "4i", 0, 0, 0.3933], ["C", "4j", 0.5, 0, 0.0973], ["C", "4j", 0.5, 0, 0.3028], ["O", "2d", 0.5, 0, 0.5]], "relaxed_in": "r²SCAN", "starting_structure": "a calculated one from the Alexandria database"}, "values": {"mean_charges_e": {"Zr": 1.98, "C": -2.11, "O": -1.48}, "charges_of_unlike_sites_e": {"Zr1": 2.06, "Zr2": 1.95, "Zr3": 1.98}, "mean_basin_volumes_Å3": {"Zr": 11.7, "C": 14.6, "O": 12.3}}, "ground_state": {"method": "r²SCAN", "program": "our DFT code", "energy_above_hull_meV_per_atom": 13, "magnetic_order": "none"}, "run_times": {"this_property": ["Our DFT code, r²SCAN single point with Bader charges (10 atoms, 675 k-points): 26 s on 4 vCPUs (AMD EPYC)."]}}